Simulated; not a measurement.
{"formula": "RbSc(SO4)2", "space_group": "P-3m1", "property": "refractive index and optical absorption", "method": {"name": "r²SCAN by independent particles, moved to HSE06's gap, without excitons, local fields, phonons or spin–orbit coupling", "program": "dft", "known_error": "In our tests on 54 crystals with direct gaps over 1.2 eV, it missed the refractive index measured below the gap by 3% on average, while Abbe numbers were about a quarter too high, and absorption near the edge was often only half the measured."}, "notes": ["The onsets share the error of HSE06's gap. In our tests on 19 crystals other than halides to which it gave over 6 eV, HSE06 missed the measured gap, mostly an edge of absorption, by 0.65 eV on average, and was usually too narrow.", "The remaining notes are on the crystal's structure and ground state.", "The gap in r²SCAN is typically 20 to 30% too narrow, by our tests."], "values": {"refractive_index_at_long_wavelengths": 1.57, "electronic_permittivity": 2.45, "refractive_index_at_589_nm": 1.58, "birefringence_at_long_wavelengths": 0.007, "birefringence_at_589_nm": 0.007, "abbe_number": 57, "onset_of_direct_absorption_at_1_per_μm_eV": 6.4, "onset_above_band_gap_eV": 0.22, "onset_of_direct_absorption_at_10_per_μm_eV": 6.63, "direct_absorption_at_589_nm_per_μm": 0, "efficiency_of_an_ideal_solar_cell_0.5_μm_thick_by_direct_absorption_percent": 0.0}, "measured": ["Measured on RbSc(SO4)2 (phase not stated): refractive index 1.548 (single crystal, at 589 nm, least principal value).", "Measured on RbSc(SO4)2 (phase not stated): refractive index 1.55 (single crystal, at 589 nm, greatest principal value)."], "structure": {"cell": {"a": 5.261, "c": 7.979}, "sites": [["Rb", "1a", 0, 0, 0], ["Sc", "1b", 0, 0, 0.5], ["S", "2d", "1/3", "2/3", 0.2777], ["O", "2d", "1/3", "2/3", 0.0965], ["O", "6i", 0.1809, 0.8191, 0.343]], "relaxed_in": "r²SCAN", "starting_structure": "a calculated one from the Materials Cloud three-dimensional crystals database, as copied in the data set Massive Atomic Diversity"}, "ground_state": {"method": "r²SCAN", "program": "dft", "energy_above_hull_meV_per_atom": 10, "magnetic_order": "none"}, "notes_on_the_results": {"notes": ["Every transition is moved up by 1.45 eV, which makes the least direct gap 6.22 eV, as in HSE06. The band gap in HSE06 is 6.18 eV, and without phonons nothing is absorbed between the two.", "The transition across r²SCAN's least direct gap, at Γ, is forbidden or nearly so: its Kane energy 2|p|²/m is under 0.01 eV. The first transition at that point whose mean Kane energy is 1 eV or more lies 0.22 eV higher.", "Some polarisation reaches 1 per μm at 6.35 eV, and at 6.44 eV all of them do, a spread of 0.09 eV. By axis, it is first reached at 6.35 eV across c and 6.44 eV along c.", "Up to 13 eV, the mean ε₂, smoothed, has 5 peaks, of which the lowest in energy and the most prominent are 2.6 at 7.1 eV, 1.4 at 8.9 eV, 2.4 at 10.7 eV and 2.5 at 11.7 eV.", "The remaining notes are on the crystal's structure and ground state.", "The crystal lies 10 meV per atom above another structure of this formula, one from OQMD in space group P-3."]}, "run_times": {"this_property": ["HSE06 single point with band energies (12 atoms, 36 k-points, bands at 3 k-points): 11 s on 16 vCPUs (AMD EPYC).", "r²SCAN single point with independent-particle optics, 2 runs (12 atoms, 108 k-points): 12 s (1 k-point for the optics, 30 empty bands) and 3.2 min (45 empty bands) on 4 vCPUs (AMD EPYC).", "Together these used 17 vCPU-minutes."]}}